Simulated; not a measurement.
{"formula": "Li3Zn2SbO6", "space_group": "C2/m", "property": "effective masses", "method": {"name": "r²SCAN without spin–orbit coupling or phonons, as the bare bands' conductivity masses, averaged over each edge's carriers at 300 K", "program": "The DFT code and BoltzTraP2 26.3.1", "known_error": "In our tests against HSE06 with spin–orbit coupling, r²SCAN's mean masses were 8% off for the electrons of 12 semiconductors and 13% off for the holes of nine, which were mostly too light."}, "notes": ["A carrier's mass is the harmonic mean over directions.", "The distance to the next band is the least at one k-point, among the states within 0.1 eV of the edge.", "Coordinates of k are in the reciprocal axes of the conventional cell.", "The remaining notes are on the crystal's structure and ground state.", "The gap in r²SCAN is typically 20 to 30% too narrow, by our tests."], "values": {"electron_mass_mₑ": 0.44, "electron_masses_by_direction_mₑ": {"at 5° from the normal to the ab plane": 0.51, "across that direction": 0.41}, "electron_density_of_states_mass_mₑ": 0.43, "effective_density_of_conduction_states_at_300_K_per_cm3": 7.1e+18, "conduction_bottom_at": "Γ", "distance_to_the_next_conduction_band_eV": 3.22, "hole_mass_mₑ": 2.6, "hole_masses_by_direction_mₑ": {"along b": 2.0, "at 8° from [101]": 2.4, "at 7° from [10−1]": 4.1}, "hole_density_of_states_mass_mₑ": 4.9, "effective_density_of_valence_states_at_300_K_per_cm3": 2.7e+20, "valence_top_at": "near k = (0.37, 0.01, −0.62)", "distance_to_the_next_valence_band_eV": 0.02}, "structure": {"cell": {"a": 5.246, "b": 9.035, "c": 5.181, "beta": 110.21}, "sites": [["Li", "2a", 0, 0, 0], ["Li", "4g", 0, 0.329, 0], ["Zn", "4h", 0, 0.1664, 0.5], ["Sb", "2d", 0, 0.5, 0.5], ["O", "4i", 0.263, 0, 0.7284], ["O", "8j", 0.235, 0.3425, 0.7356]], "relaxed_in": "r²SCAN", "starting_structure": "a calculated one from the Materials Project"}, "ground_state": {"method": "r²SCAN", "program": "dft", "energy_above_hull_meV_per_atom": 13, "magnetic_order": "none"}, "run_times": {"this_property": ["r²SCAN single point with band energies, 5 runs (12 atoms, 100 k-points): from 8 s (bands at 320 k-points) to 15 s (bands at 150 k-points) on 16 vCPUs (AMD EPYC), summing to 50 s.", "r²SCAN single point with band energies (12 atoms, 100 k-points, bands at 1 k-point): 8 s on 4 vCPUs (AMD EPYC).", "BoltzTraP2, band interpolation and Boltzmann transport (12 atoms, 4 bands, 660 irreducible k-points): 13 s on 4 vCPUs (Intel Xeon).", "Together these used 15 vCPU-minutes."]}}